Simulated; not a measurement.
{"formula": "Li2SrNiH8", "space_group": "P-3m1", "property": "band gap", "method": {"name": "HSE06, without phonons or spin–orbit coupling, but for the values that name the coupling", "program": "dft", "known_error": "In our tests on eight compounds of Cr, Fe, Co or Ni without moments, HSE06's gap was always wider than the measured one, by 0.5 to 2.3 eV, about as much as it lay above plain r²SCAN's."}, "structure": {"cell": {"a": 4.39, "c": 6.684}, "sites": [["Li", "2d", "1/3", "2/3", 0.3743], ["Sr", "1a", 0, 0, 0], ["Ni", "1b", 0, 0, 0.5], ["H", "2d", "1/3", "2/3", 0.0982], ["H", "6i", 0.1579, 0.8421, 0.6299]], "relaxed_in": "r²SCAN", "starting_structure": "a calculated one from the Alexandria database"}, "values": {"band_gap_eV": 1.35, "gap_type": "indirect", "valence_top_at": "Γ", "conduction_bottom_at": "M", "least_direct_gap_eV": 3.03, "least_direct_gap_at": "M", "band_gap_with_spin_orbit_eV": 1.35}, "ground_state": {"method": "r²SCAN", "program": "dft", "energy_above_hull_meV_per_atom": 14, "band_gap_eV": 0.71, "magnetic_order": "none"}, "notes_on_the_results": {"notes": ["Spin–orbit coupling doesn't change the gap in r²SCAN on this structure, and so is taken not to change HSE06's."]}, "run_times": {"this_property": ["HSE06 single point (12 atoms, 144 k-points): 8 s on 16 vCPUs (Intel Xeon).", "r²SCAN+SOC single point with band energies (12 atoms, 144 k-points, with a search for the band edges over many further k-points): 5 s on 16 vCPUs (Intel Xeon).", "Together these used 3.5 vCPU-minutes.", "Of these, the runs added for a study of the band edges with spin–orbit coupling (methods run: r²SCAN+SOC) used 80 vCPU-seconds.", "A calculation may also rest on runs that weren't added for it."]}}